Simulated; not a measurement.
{"title": "CCl₄ breaking its C–Cl bond, on bare Si(111), with adatoms and rest atoms (2×2)", "sort": "an etchant's dissociation", "process": "chemical etching, by neutral molecules or atoms in a vacuum, with no ions, light or solvent", "equation": "the surface + CCl₄(g) → CCl₃ (on 1 Si) + Cl (on 1 Si)", "notation": "A star marks an atom that is bound to the rest of the solid, a dot a dangling bond, and (g) one molecule or atom in the gas.", "surface": "bare Si(111), with adatoms and rest atoms (2×2).", "molecules": ["CCl₄, carbon tetrachloride"], "series": [{"series": "A molecule breaks one of its bonds on a bare surface (the surface: bare Si(111), with adatoms and rest atoms (2×2))", "what_changes": "the etchant", "here": "CCl₄"}, {"series": "A molecule breaks one of its bonds on a bare surface (the etchant: CCl₄)", "what_changes": "the surface and its site", "here": "bare Si(111), with adatoms and rest atoms (2×2)"}], "method": {"slab": "The slab was cut from the bulk crystal, with 3 bilayers, adatoms on T4 sites and an H-capped back. The lowest bilayer and its H are held. For this record DFT relaxed all but the 36 held atoms of the slab's 87 (Si₇₅H₁₂), in a periodic cell of 13.31 by 13.31 Å at 120° (1.54 nm²) that is 27.5 Å high.", "dft": "Plane-wave PAW DFT in our DFT code, with a cutoff of 510 eV (around which the plane waves fade out), a 2×2 mesh of k-points shifted from Γ by 0.5 and 0.5 of a step, Gaussian smearing of 0.01 eV and a dipole correction. Each gas is one molecule in a box, at the same cutoff. Structures were converged on r²SCAN+rVV10's own forces, to 0.03 eV/Å unless a doubt says otherwise, by our optimiser, in which a learned potential only chooses the next point. Each energy is then a single point with a search for lower electronic states, magnetic ones included. The values in HSE06-D3(BJ), rev-vdW-DF2 and RPBE are such single points on r²SCAN+rVV10's structures, and not those methods' own minima or saddles. RPBE has no dispersion term, so can put a state that dispersion binds, as it does a large adsorbed molecule, far too high. VASP 6.6.1 repeated r²SCAN+rVV10's single points, with its own PAW datasets and a cutoff of 600 eV.", "search": "Paths were searched with the potential PET-MAD (PET-MAD-S 1.6, learned from r²SCAN without spin), with D3(BJ) added. From 4 choices of reacting atoms it relaxed 112 poses with the bonds half made, tried to climb from 16 of them to saddles, and drove the bonds from 10 other starts, and found 11 paths, repeats included. The choices were of these sorts: with only Cl drawn to Si; with Cl drawn to Si and C to Si. 6 of the lowest paths were then tried in DFT. The record gives one that runs downhill from the gas if there is one, and otherwise the lowest, preferring those without side reactions. Each saddle has a negative curvature in DFT, and was followed down on both sides. A lower path, or another reaction altogether, may exist. Any barrier between the gas and the path's start wasn't searched for in DFT. Beside those counts, a second search from 40 new starts, with another learned potential, offered DFT two further paths. The lowest product was sought from poses of the whole gas, and then by 655 relaxations in another learned potential, with the fragments set down at random sites or as in like cases' products. DFT relaxed 4 of the forms that those searches gave, and 1 more, built by rule from this or like cases' products. The times that are listed leave out those searches' runs on the potentials.", "zero_point_terms": "They are harmonic, from the vibrations of 10 atoms at and around the reacting bonds, with all the others held.", "warnings": "The optimiser's points go through the program's interface for dynamics, which can warn of a trajectory's energy whenever the search jumps to an unrelated structure. A real change of electronic state at a given structure shows against its single point, and is then listed as a doubt."}, "known_errors": ["This sort of step hasn't been checked against measurements. Where 17 saddles from the same search were set against experiments, mostly for small molecules on silicon and metals, r²SCAN+rVV10's energy from the gas was off by 0.38 eV on average (70% of their mean size), and too low in 16.", "In a random 44 steps with a whole barrier, a harder search from another seed moved that by a mean 0.04 eV (3%), and lowered no highest saddle by over 0.05 eV, but in two it found only a barrier 0.3 or 0.5 eV (5 or 48%) higher. Of eight with a partial or stray path, it lowered one by 1.05 eV (75% of those barriers' mean). Of 11 with no barrier, it gave a saddle in one. ", "Energies are electronic ones, extrapolated to no smearing, with no zero-point, thermal or entropy terms and no spin–orbit coupling. They hold for this slab and coverage, and the slab's size wasn't varied for this case.", "The usual search tries only some starts, at nearby pairs of sites, so for a dissociation it can miss a much easier route, such as an attack from another side or by a farther atom."], "doubts": ["Some of these results are doubtful; see the notes after them."], "reacting_bonds": {"mechanism_searched": "One C–Cl bond parts. The halves were drawn towards open atoms of the surface, but are free to end anywhere, or to part further.", "site_and_mechanism": "with only Cl drawn to Si", "bonds_to_break": ["Cl89–C88"], "pairs_that_the_search_drew_together": ["Si62–Cl89"]}, "outcome": "One saddle was found on the path.", "values": [{"quantity": "barrier", "definition": "The energy of the saddle less that of the adsorbed complex. The path itself starts 0.10 eV above the latter, and no barrier between those two was calculated.", "eV": {"r²SCAN+rVV10": 0.2, "HSE06-D3(BJ)": 0.43, "rev-vdW-DF2": 0.15, "RPBE": 0.07, "r²SCAN+rVV10 in VASP": 0.21}, "agreement": "The slab's 3 methods with dispersion span 0.28 eV, or 140% of r²SCAN+rVV10's value.", "zero_point_term_to_add_eV": {"r²SCAN+rVV10": -0.02}}, {"quantity": "saddle's energy from the gas", "definition": "The energy of the saddle less that of the reactants apart. It's negative where the saddle lies below the gas's level.", "eV": {"r²SCAN+rVV10": -0.4, "HSE06-D3(BJ)": -0.28, "rev-vdW-DF2": -0.45, "RPBE": 0.28, "r²SCAN+rVV10 in VASP": -0.4}, "agreement": "The slab's 3 methods with dispersion agree on the sign, and span 0.17 eV, or 42% of r²SCAN+rVV10's value. RPBE, without dispersion, has the opposite sign to r²SCAN+rVV10.", "zero_point_term_to_add_eV": {"r²SCAN+rVV10": -0.01}}, {"quantity": "reverse barrier", "definition": "The energy of the saddle less that of the path's end.", "eV": {"r²SCAN+rVV10": 3.3, "HSE06-D3(BJ)": 3.61, "rev-vdW-DF2": 2.96, "RPBE": 3.08, "r²SCAN+rVV10 in VASP": 3.31}, "agreement": "The slab's 3 methods with dispersion span 0.65 eV, or 20% of r²SCAN+rVV10's value.", "zero_point_term_to_add_eV": {"r²SCAN+rVV10": -0.05}}, {"quantity": "largest rise", "definition": "Each method's own largest rise from one state to a later one, between the reactants and the products, among the states that it calculated. In r²SCAN+rVV10 it's from the adsorbed complex to the saddle.", "eV": {"r²SCAN+rVV10": 0.2, "HSE06-D3(BJ)": 0.43, "rev-vdW-DF2": 0.15, "RPBE": 0.28, "r²SCAN+rVV10 in VASP": 0.21}, "agreement": "The slab's 3 methods with dispersion span 0.28 eV, or 140% of r²SCAN+rVV10's value.", "zero_point_term_to_add_eV": {"r²SCAN+rVV10": -0.02}}, {"quantity": "adsorption energy", "definition": "The energy of the adsorbed complex less that of the reactants apart. It's negative where the gas binds, before it reacts. Only places near the reacting sites were searched.", "eV": {"r²SCAN+rVV10": -0.6, "HSE06-D3(BJ)": -0.71, "rev-vdW-DF2": -0.6, "RPBE": 0.21, "r²SCAN+rVV10 in VASP": -0.62}, "agreement": "The slab's 3 methods with dispersion agree on the sign, and span 0.11 eV, or 18% of r²SCAN+rVV10's value. RPBE, without dispersion, has the opposite sign to r²SCAN+rVV10.", "zero_point_term_to_add_eV": {"r²SCAN+rVV10": 0.01}}, {"quantity": "reaction energy", "definition": "The energy of the path's end less that of the reactants apart. It's negative where the step releases energy. The product is the minimum in which this path ends, and may not be the lowest.", "eV": {"r²SCAN+rVV10": -3.7, "HSE06-D3(BJ)": -3.88, "rev-vdW-DF2": -3.4, "RPBE": -2.79, "r²SCAN+rVV10 in VASP": -3.71}, "agreement": "The slab's 3 methods with dispersion agree on the sign, and span 0.48 eV, or 13% of r²SCAN+rVV10's value. RPBE, without dispersion, has the same sign as r²SCAN+rVV10.", "zero_point_term_to_add_eV": {"r²SCAN+rVV10": 0.03}}], "rate_constants": {"about": "log₁₀ of rates in s⁻¹ over one saddle at one site, by harmonic transition-state theory. Each takes its method's energies, and r²SCAN+rVV10's quantum vibrations of the atoms that the zero-point terms cover, with those under 50 cm⁻¹ raised to that. The spread is that of the methods with dispersion. It isn't the whole error, since tunnelling, other paths, anharmonic motion and the other atoms' entropy are left out. None is given where a barrier is too low for the theory, or from a molecule that the method binds by under 3kT. They haven't been checked against measurements, and aren't rates of growth or etching.", "tables": [{"of": "From the gas over the saddle. It's for a free site and an ideal gas at 1 Torr, and holds while adsorbed molecules mostly desorb again. None is given where they would mostly fill the site.", "rates": [{"celsius": 250, "log10_per_second": {"r²SCAN+rVV10": null, "HSE06-D3(BJ)": 4.1, "rev-vdW-DF2": null, "RPBE": -1.3}}, {"celsius": 600, "log10_per_second": {"r²SCAN+rVV10": 4.2, "HSE06-D3(BJ)": 3.4, "rev-vdW-DF2": 4.4, "RPBE": 0.2}, "spread_in_decades": 1.0}]}, {"of": "From the adsorbed complex over the saddle. The molecule can desorb instead, so this doesn't rank gases by how readily they react.", "rates": [{"celsius": 25, "log10_per_second": {"r²SCAN+rVV10": 9.2, "HSE06-D3(BJ)": 5.4, "rev-vdW-DF2": 10.0, "RPBE": null}, "spread_in_decades": 4.6}, {"celsius": 250, "log10_per_second": {"r²SCAN+rVV10": 10.6, "HSE06-D3(BJ)": 8.4, "rev-vdW-DF2": 11.1, "RPBE": null}, "spread_in_decades": 2.7}, {"celsius": 600, "log10_per_second": {"r²SCAN+rVV10": 11.4, "HSE06-D3(BJ)": 10.1, "rev-vdW-DF2": 11.7, "RPBE": null}, "spread_in_decades": 1.6}]}, {"of": "Backwards from the path's end over the saddle.", "rates": [{"celsius": 25, "log10_per_second": {"r²SCAN+rVV10": -42.5, "HSE06-D3(BJ)": -47.7, "rev-vdW-DF2": -36.7, "RPBE": -38.7}, "spread_in_decades": 11.0}, {"celsius": 250, "log10_per_second": {"r²SCAN+rVV10": -18.6, "HSE06-D3(BJ)": -21.6, "rev-vdW-DF2": -15.3, "RPBE": -16.5}, "spread_in_decades": 6.3}, {"celsius": 600, "log10_per_second": {"r²SCAN+rVV10": -6.0, "HSE06-D3(BJ)": -7.7, "rev-vdW-DF2": -4.0, "RPBE": -4.7}, "spread_in_decades": 3.7}]}]}, "notes": ["A separate search over sites and conformers found no product of this equation alone that lies more than 0.05 eV below this path's.", "In the potential, 6 of the 11 paths that were found reached the product with no saddle."], "states": {"about": "All of these are r²SCAN+rVV10's, unless a key names another method. An atom's number is its place in the cell, and a bonded neighbour is any atom within about 1.3 times the sum of the covalent radii, which at a saddle can be a mere contact. Energies count from the surface before the step, with any arriving gas far away. An imaginary wavenumber is from DFT's curvature along a direction that the optimiser's model gave, so its size is a lower limit. Bader's charges are left out where their basins were doubtful, and on a slab with covalent bonds between like atoms, where their signs can mislead. Löwdin's are on another scale, and are too positive by the electrons that their orbitals miss, as their mean shows. A slab's gap and edges are those of the whole thin slab at its k-points, surface states and underside included, so they aren't the material's own. Those points omit Γ, so they can overstate even the slab's gap, and serve only to compare states. Where a molecule has no bound empty level, its LUMO is a state of its box. The dipole is the whole cell's, and is positive where its positive end is on top.", "in_order": [{"state": "the surface before the step", "is": "a minimum", "bonded_neighbours_Å": {"Si62": "Si59 2.35, Si51 2.35, Si50 2.35"}, "loewdin_charges_e": {"Si62": -0.18, "mean of all atoms": 0.04}, "gap_eV": {"r²SCAN+rVV10": 0.81, "HSE06-D3(BJ)": 1.13}, "band_edges_from_the_vacuum_eV": {"r²SCAN+rVV10": {"highest_filled": -5.11, "lowest_empty": -4.31}, "HSE06-D3(BJ)": {"highest_filled": -5.25, "lowest_empty": -4.11}}, "dipole_e_Å": -0.2}, {"state": "the arriving gas", "is": "a molecule of CCl₄", "lengths_Å": {"Cl89–C88": 1.77}, "bonded_neighbours_Å": {"C88": "Cl90 1.77, Cl91 1.77, Cl89 1.77, Cl92 1.77", "Cl89": "C88 1.77"}, "loewdin_charges_e": {"C88": 0.1, "Cl89": 0.04, "mean of all atoms": 0.05}, "homo_lumo_gap_eV": {"r²SCAN+rVV10": 5.31, "HSE06-D3(BJ)": 6.55}}, {"state": "the adsorbed complex", "is": "a minimum off the path, the lowest that was found with the gas whole, which may lie at another site", "energy_eV": -0.6, "lengths_Å": {"Cl89–C88": 1.78, "Cl91–Si53": 3.74, "Cl89–Si50": 3.74}, "bonded_neighbours_Å": {"Si50": "Si62 2.35, Si69 2.40, Si65 2.40, Si41 2.40", "Si53": "Si67 2.35, Si68 2.40, Si65 2.40, Si43 2.40", "C88": "Cl92 1.77, Cl91 1.78, Cl90 1.78, Cl89 1.78", "Cl89": "C88 1.78", "Cl91": "C88 1.78"}, "loewdin_charges_e": {"Si50": 0.06, "Si53": 0.06, "C88": 0.07, "Cl89": 0.05, "Cl91": 0.05, "mean of all atoms": 0.04}, "gap_eV": {"r²SCAN+rVV10": 0.83, "HSE06-D3(BJ)": 1.16}, "dipole_e_Å": -0.19}, {"state": "the path's start", "is": "a minimum", "energy_eV": -0.5, "lengths_Å": {"Cl89–C88": 1.79, "Si62–Cl89": 3.24}}, {"state": "the saddle", "is": "a saddle", "energy_eV": -0.4, "lengths_Å": {"Cl89–C88": 2.08, "Si62–Cl89": 2.5}, "imaginary_wavenumber_per_cm": 100, "bonded_neighbours_Å": {"Si62": "Si51 2.33, Si59 2.34, Si50 2.34, Cl89 2.50", "C88": "Cl92 1.75, Cl90 1.76, Cl91 1.78, Cl89 2.08", "Cl89": "C88 2.08, Si62 2.50"}, "loewdin_charges_e": {"Si62": 0.0, "C88": -0.03, "Cl89": -0.12, "mean of all atoms": 0.04}, "gap_eV": {"r²SCAN+rVV10": 0.53, "HSE06-D3(BJ)": 0.81}, "dipole_e_Å": -0.49}, {"state": "the path's end", "is": "a minimum", "energy_eV": -3.7, "lengths_Å": {"Cl89–C88": 4.85, "Si62–Cl89": 2.09}, "bonded_neighbours_Å": {"Si62": "Cl89 2.09, Si59 2.33, Si51 2.34, Si50 2.34", "C88": "Cl90 1.78, Cl91 1.78, Cl92 1.78, Si74 1.93", "Cl89": "Si62 2.09"}, "loewdin_charges_e": {"Si62": 0.39, "C88": -0.15, "Cl89": -0.24, "mean of all atoms": 0.04}, "gap_eV": {"r²SCAN+rVV10": 0.71, "HSE06-D3(BJ)": 1.03}, "dipole_e_Å": -0.4, "other_bonds_since_the_reactants": "Si74–C88 formed"}]}, "structures": {"about": "Positions in Å of the reacting groups and the atoms that hold them, with the vacuum along +z. The minima and saddles are r²SCAN+rVV10's. The slab is periodic in its plane, so two bonded atoms may be printed a cell apart.", "the path's start": "Si50 4.31 0.01 13.91; Si51 1.18 1.81 13.91; Si59 1.17 -1.81 13.92; Si62 2.22 0.00 14.99; Si74 4.43 3.85 15.74; C88 0.32 3.02 18.43; Cl89 1.16 1.75 17.50; Cl90 -1.03 2.31 19.33; Cl91 -0.32 4.25 17.30; Cl92 1.45 3.80 19.55", "the saddle": "Si50 4.35 0.01 13.91; Si51 1.15 1.86 13.85; Si59 1.15 -1.84 13.91; Si62 2.21 0.03 14.84; Si74 4.43 3.85 15.75; C88 0.64 2.44 18.33; Cl89 1.51 1.12 16.98; Cl90 -0.64 1.60 19.19; Cl91 -0.02 3.77 17.37; Cl92 1.88 3.02 19.43", "the path's end": "Si50 4.45 0.04 13.90; Si51 1.14 1.95 13.90; Si59 1.11 -1.93 13.85; Si62 2.21 -0.01 14.59; Si74 4.46 3.88 15.91; C88 4.53 3.99 17.84; Cl89 2.16 -0.09 16.67; Cl90 3.82 2.53 18.57; Cl91 3.62 5.43 18.34; Cl92 6.24 4.14 18.32"}, "notes_on_the_results": {"doubts": ["The (2×2) pattern is a model of the real face's larger 7×7 reconstruction."]}, "run_times": ["search for the step's paths with the learned potential PET-MAD and D3(BJ) (92 atoms): 1,521 s on 16 vCPUs (AMD EPYC).", "starts for a second search with the learned potential PET-MAD and D3(BJ) (92 atoms): 299 s on 8 vCPUs (AMD EPYC).", "searches for saddles and their ends with a learned potential, and not DFT (92 atoms): 52 s on one shared H100.", "single points on a second search's paths with the learned potential PET-MAD and D3(BJ) (92 atoms): 56 s on 4 vCPUs (Intel Xeon).", "r²SCAN+rVV10 relaxation in our DFT code, with the learned potential PET-MAD choosing the steps, 10 runs (87 to 92 atoms): 41 to 346 s each on 16 vCPUs (AMD EPYC, AMD EPYC 9755, Intel Xeon, Intel Xeon 6975P-C).", "r²SCAN+rVV10 single point in our DFT code, with a search for lower electronic states, 13 runs (87 to 92 atoms): 107 to 868 s each on 16 vCPUs (AMD EPYC, AMD EPYC 9755, Intel Xeon, Intel Xeon 6975P-C, Intel Xeon Platinum 8488C).", "r²SCAN+rVV10 relaxation of a molecule in our DFT code, with the learned potential PET-MAD choosing the steps (5 atoms): 13 s on 8 vCPUs (AMD EPYC).", "r²SCAN+rVV10 single point of a molecule in our DFT code, with a search for lower electronic states (5 atoms): 16 s on 8 vCPUs (AMD EPYC).", "r²SCAN+rVV10 search for saddles and their ends in our DFT code, with the learned potential PET-MAD choosing the steps (92 atoms): 3,497 s on 16 vCPUs (Intel Xeon).", "rev-vdW-DF2 single point of a molecule in our DFT code, with a search for lower electronic states (5 atoms): 15 s on 8 vCPUs (AMD EPYC).", "RPBE single point of a molecule in our DFT code, with a search for lower electronic states (5 atoms): 16 s on 8 vCPUs (Intel Xeon).", "HSE06-D3(BJ) single point of a molecule in our DFT code, with a search for lower electronic states (5 atoms): 32 s on 8 vCPUs (Intel Xeon).", "rev-vdW-DF2 single point in our DFT code, with a search for lower electronic states (87 atoms): 90 s on 16 vCPUs (AMD EPYC).", "RPBE single point in our DFT code, with a search for lower electronic states (87 atoms): 189 s on 16 vCPUs (Intel Xeon).", "HSE06-D3(BJ) single point in our DFT code, with a search for lower electronic states (87 atoms): 375 s on 16 vCPUs (AMD EPYC).", "rev-vdW-DF2 single points on 3 structures in our DFT code, with a search for lower electronic states (92 atoms): 569 s on 16 vCPUs (Intel Xeon).", "RPBE single points on 3 structures in our DFT code, with a search for lower electronic states (92 atoms): 925 s on 16 vCPUs (Intel Xeon).", "HSE06-D3(BJ) single points on 3 structures in our DFT code, with a search for lower electronic states (92 atoms): 1,171 s on 16 vCPUs (AMD EPYC).", "r²SCAN+rVV10 force constants by finite differences in our DFT code, 4 runs (87 to 92 atoms): 652 to 1,253 s each on 16 vCPUs (AMD EPYC 9755).", "r²SCAN+rVV10 force constants by finite differences in our DFT code (5 atoms): 65 s on 8 vCPUs (AMD EPYC)."]}